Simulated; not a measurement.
{"material": "amorphous Al₅₅Si₄₅ oxynitride with 42% N", "nominal_atomic_percent": {"Al": 22.67, "N": 24.68, "O": 34.09, "Si": 18.55}, "how_its_cells_were_made": "The learned potential PET-MAD-S 1.6 cooled 6 melts of about 99 atoms (starting temperature 3600 to 4300 K) at 78 to 94 K/ps, with its pressure corrected to DFT's, to 45% of their starting temperature, and then to 300 K in a few ps. VASP, in r²SCAN+rVV10 without spin, then relaxed each glass's atoms and volume at 0 K. Springs kept the hot anions from pairing. So fast a quench leaves more disorder than a real glass has, and the composition may really crystallise or unmix.", "cell": "Number 6 of 6. One cell's values scatter about the glass's.", "atoms_in_the_cell": {"Al": 22, "N": 24, "O": 33, "Si": 18}, "structure": {"method": "A learned potential's quench, last relaxed in r²SCAN+rVV10 by our DFT code.", "cubic_cell_side_angstrom": 10.35, "positions_angstrom": {"Al": [[9.81, 3.53, 5.13], [4.4, 8.7, 7.34], [6.34, 4.54, 3.83], [4.46, 3.99, 1.37], [0.53, 3.99, 7.43], [9.73, 6.69, 2.27], [1.72, 8.91, 6.78], [2.81, 10.19, 9.5], [2.26, 8.06, 1.67], [6.88, 3.07, 0.77], [8.76, 1.39, 6.66], [1.61, 1.4, 6.84], [7.6, 9.13, 6.69], [6.52, 0.22, 4.07], [0.96, 7.55, 9.96], [5.49, 0.8, 1.33], [0.83, 4.86, 1.14], [6.87, 6.43, 6.82], [3.06, 5.0, 3.73], [7.1, 8.68, 1.38], [9.71, 6.92, 7.8], [8.73, 3.58, 2.74]], "N": [[0.49, 3.2, 0.29], [2.36, 9.09, 3.32], [1.87, 1.13, 3.02], [3.03, 3.23, 4.17], [1.9, 3.1, 8.31], [3.35, 2.03, 6.44], [1.45, 10.26, 8.08], [2.34, 6.56, 4.48], [0.04, 2.4, 6.47], [6.79, 5.26, 8.17], [10.0, 8.3, 9.0], [5.84, 7.97, 6.53], [4.44, 9.84, 8.74], [7.57, 1.15, 5.21], [8.14, 3.84, 4.52], [4.79, 7.8, 3.83], [9.87, 7.14, 4.07], [9.53, 5.07, 8.01], [7.44, 8.83, 4.61], [7.76, 2.88, 7.13], [4.61, 0.76, 4.09], [4.7, 5.18, 2.84], [5.59, 3.28, 5.03], [0.9, 6.8, 1.28]], "O": [[2.98, 3.95, 0.41], [0.49, 4.94, 5.59], [1.74, 4.38, 2.58], [3.71, 7.21, 1.44], [6.21, 1.23, 10.11], [6.67, 10.2, 2.3], [2.92, 7.73, 7.77], [1.26, 10.31, 5.53], [5.73, 4.35, 0.12], [3.01, 5.02, 7.04], [1.57, 6.1, 9.08], [9.54, 4.99, 1.96], [4.34, 6.03, 9.02], [6.89, 10.29, 7.77], [4.04, 10.23, 1.56], [8.29, 7.46, 6.94], [8.2, 3.31, 9.69], [7.11, 4.13, 2.23], [3.29, 8.89, 5.81], [6.75, 9.09, 10.12], [6.38, 7.17, 1.82], [9.89, 9.88, 3.67], [2.63, 1.38, 10.26], [2.02, 8.9, 0.14], [0.65, 7.44, 6.48], [0.03, 2.88, 3.57], [5.31, 2.48, 1.72], [9.63, 0.89, 9.56], [9.25, 10.08, 7.15], [8.53, 2.22, 1.43], [8.67, 8.19, 2.14], [4.71, 3.49, 8.29], [6.62, 6.11, 4.96]], "Si": [[6.06, 10.22, 9.14], [9.43, 2.32, 0.04], [5.4, 4.81, 8.95], [3.22, 8.02, 4.43], [6.12, 7.69, 4.86], [3.35, 3.37, 7.44], [3.4, 0.24, 2.99], [0.72, 6.5, 5.09], [10.14, 9.94, 8.58], [8.94, 8.54, 3.78], [2.94, 6.17, 8.23], [4.21, 2.27, 4.95], [1.66, 2.83, 3.29], [1.09, 10.24, 3.91], [4.93, 6.82, 2.37], [7.13, 2.79, 5.53], [2.04, 2.83, 9.99], [8.11, 4.15, 8.18]]}}, "density": {"method": "The volume that VASP's r²SCAN+rVV10 gave after the learned potential's quench.", "known_error": "It was 4% from the measured density (root mean square) in 45 oxide glasses and dense films.", "g_per_cm3": 2.94}, "thermal_conductivity": {"method": "Calculated by the harmonic theory of Allen and Feldman, in r²SCAN+rVV10 without spin, by our plane-wave PAW DFT code. That relaxed the cell's atoms again at its volume, to 0.003 eV/Å, and found its force constants by perturbation theory, at 500 eV and Γ. They were interpolated to 4×4×4 wavevectors, with the long-ranged forces of the Born charges. A mode's diffusivity sums its couplings to the others by the heat flux, and we gave that sum's delta function a Gaussian's standard deviation of 1.7 meV, which is four spacings of the lower half of the modes. The modes have Bose–Einstein statistics, and the structure is frozen at every temperature. Anharmonicity, the long free paths of sound waves, any electrons' heat and a film's interfaces are left out.", "known_error": "It usually reads low, and it failed its check on films. For about 55 bulk oxide glasses at room temperature, it gave a median 0.8 of the measured value, and 0.65 to 1.1 for eight in ten. About a quarter of those were measured as diffusivities, which we multiplied by our own heat capacities. For 19 oxide and nitride films the median was 0.8 too, but that range was 0.5 to 1.6, and it predicted the changes between one laboratory's films no better than assuming none. In–Zn and In–Ga–Zn oxides read 0.45 to 0.75, and no oxide of Hf or Zr could be checked. Other temperatures are nearly unchecked, and the cold values can be much lower still, as Si₃N₄'s was at 100 K.", "at_300_k_w_per_m_k": 1.25, "along_x_y_and_z_at_300_k_w_per_m_k": [1.39, 1.23, 1.12], "by_temperature_w_per_m_k": {"100 K": 0.491, "150 K": 0.767, "200 K": 0.976, "250 K": 1.13, "300 K": 1.25, "400 K": 1.4, "500 K": 1.5, "600 K": 1.56}}, "dielectric_response": {"method": "Perturbation theory in r²SCAN+rVV10 by our DFT code, on a shifted 2×2×2 mesh, with the ions' part from the harmonic modes at Γ. One soft mode can dominate that part in a cell.", "known_error": "These weren't themselves checked against measurements. In 356 oxide cells both constants were a median 2% above those of a method in VASP, whose static constant erred by about 25% against measured oxides. That one was 1.6 to 1.8 times too high for five of nine films with much La or Zr, and only 0.4 to 0.6 of the four highest measured constants, those of Nb₂O₅, SrTa₂O₆, LaLuO₃ and a bismuth borate.", "electronic_dielectric_constant": 3.21, "static_dielectric_constant": 7.69, "mean_born_charges_e": {"Al": 2.76, "N": -2.24, "O": -1.91, "Si": 3.11}}, "run_times": ["r²SCAN+rVV10 relaxation, perturbation theory with a field and Allen–Feldman sums in our DFT code (97 atoms): 429 s on 16 vCPUs (AMD EPYC)."]}